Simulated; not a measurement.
{"formula": "PrOI", "space_group": "P4/nmm", "property": "band gap", "method": {"name": "HSE06, without phonons or spin–orbit coupling, but for the values that name the coupling", "program": "our DFT code"}, "notes": ["HSE06's band edges were sought on its k-mesh, at points where the ground state's bands lie at or near their edges, and where its own levels pointed to a narrower gap. So a place that symmetry doesn't fix is usually taken from those bands, and is only rough.", "Real 4f levels can lie within the gap, and absorb light below it.", "Coordinates of k are in the reciprocal axes of the conventional cell.", "The remaining notes are on the crystal's structure and ground state.", "Pr is calculated as trivalent, with its 4f electrons held in the core, so their moment and levels are left out. Its PAW file is pslibrary's, regenerated with an added f projector that was set by agreement with VASP.", "The ground state's values with spin–orbit coupling are our DFT code's without it, plus the changes that VASP finds in r²SCAN, since our DFT code can't add it with our PAW files that hold 4f electrons in the core."], "caution": "The crystal's structure or ground state is in some doubt; see the notes after the results.", "values": {"band_gap_eV": 4.69, "gap_type": "indirect", "valence_top_at": "Γ", "conduction_bottom_at": "near k = (0.37, 0.37, 0)", "least_direct_gap_eV": 4.73, "least_direct_gap_at": "Γ", "band_gap_with_spin_orbit_eV": 4.33, "least_direct_gap_with_spin_orbit_eV": 4.4}, "structure": {"origin_choice": 2, "cell": {"a": 4.107, "c": 9.202}, "sites": [["Pr", "2c", 0.25, 0.25, 0.1282], ["O", "2a", 0.75, 0.25, 0], ["I", "2c", 0.25, 0.25, 0.668]], "relaxed_in": "r²SCAN+rVV10", "starting_structure": "a measured one from the Crystallography Open Database"}, "ground_state": {"method": "r²SCAN+rVV10", "program": "our DFT code", "energy_above_hull_meV_per_atom": 0, "band_gap_eV": 4.03, "band_gap_with_spin_orbit_eV": 3.67, "magnetic_order_without_4f_moments": "none"}, "notes_on_the_results": {"notes": ["The gap with spin–orbit coupling is HSE06's, less the 0.36 eV that the coupling takes from the gap in VASP's r²SCAN on this structure. That is only an estimate, and may be too wide, since VASP's band edges weren't searched for. The least direct gap with it is estimated in the same way. The coupling can't be added in our DFT code, since our PAW files with 4f electrons in the core are only scalar-relativistic.", "The remaining notes are on the crystal's structure and ground state.", "The ground state's band edges weren't searched for again with spin–orbit coupling, so its gap with that may be too wide."], "on_the_method": {"known_error": "In our tests on crystals other than halides to which it gave 4 to 6 eV, HSE06 missed 14 measured band gaps by 0.4 eV on average, nearly always too narrow, and 28 edges of absorption by as much, either way."}}, "run_times": {"this_property": ["Our DFT code, HSE06 single point with band energies (6 atoms, 36 k-points, bands at 5 k-points): 32 s on 16 vCPUs (AMD EPYC)."]}}